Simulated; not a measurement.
{"formula": "SrMo2(PO4)3", "space_group": "R-3c", "property": "surface energy and work function", "of": {"face": "(0 1 -1 2)", "termination": "half a plane of Sr, with O at 0.09 Å beneath it as cut"}, "method": {"name": "r²SCAN on a slab", "program": "dft", "known_error": "In our r²SCAN tests on four faces of Fe and Ni, work functions were 0.25 to 1.0 eV too low, and Fe's mean surface energy matched measurement; other magnets' are untested."}, "notes": ["The slab was started in the crystal's magnetic order, and no other was tried at the face.", "The surface stress is rough: in our test on one face of a metal, it went from 0.8 to 1.9 N/m with the mesh and the thickness.", "The moments are sizes, for each element's outermost atoms, however deep those lie. Each is within a sphere whose radius is about 0.4 of its atom's shortest bond, so a change in that bond at the face changes the value by that alone.", "The cut leaves half of one plane on each side, and a face that ends in a whole plane can have very different values.", "The cut breaks 7.6 Sr–O (2.56 to 2.57 Å) and 5.0 Mo–O (2.09 Å) bonds per nm², for the two new faces together.", "The slab's atoms weren't shaken in DFT, so any distortion that orders the orbitals at the face may have been missed. In our tests with a U on six faces whose ions have a choice of orbitals, shaking lowered two surface energies, by 12 and 23%.", "The slab is bare and stoichiometric. A learned potential (PET-OMat) chose its cut and starting positions, from which r²SCAN relaxed it, with its middle held. A reconstruction may have been missed, and no other thickness was tried.", "The remaining notes are on the crystal's structure and ground state.", "Without a U, r²SCAN can turn an insulating oxide or halide with moments into a metal.", "r²SCAN can give a metal moments that are too large, or that the real one lacks, and can choose the wrong order."], "caution": "Some of these results are doubtful; see the notes after them.", "structure": {"cell": {"a": 8.702, "c": 22.944}, "sites": [["Sr", "6b", 0, 0, 0], ["Mo", "12c", 0, 0, 0.1472], ["P", "18e", 0.2891, 0, 0.25], ["O", "36f", 0.0232, 0.1913, 0.9118], ["O", "36f", 0.027, 0.2085, 0.1946]], "relaxed_in": "r²SCAN", "starting_structure": "a calculated one from the Materials Cloud three-dimensional crystals database, as copied in the data set Massive Atomic Diversity", "slab": {"atoms": 72, "thickness_A": 12.7, "surface_cell": {"a": 8.68, "b": 9.14, "gamma": 90.0}}}, "values": {"surface_energy_J_per_m2": 0.95, "work_function_eV": 4.78, "tensile_surface_stress_averaged_over_directions_N_per_m": 0.1, "outer_atoms_move_out_from_slab_middle_A": {"Sr": -0.8}, "moment_within_spheres_of_topmost_atoms_μB": {"Mo": 1.33}, "their_moment_within_spheres_in_the_crystal_μB": {"Mo": 1.39}}, "ground_state": {"method": "r²SCAN", "program": "dft", "energy_above_hull_meV_per_atom": 10, "magnetic_order": "ferromagnetic", "kind_of_order_is_decided_in_this_method": false}, "notes_on_the_results": {"notes": ["Relaxing moves Sr atoms by up to 1.1 Å, so the values are of a face that has rearranged, and may no longer end as it was cut.", "In r²SCAN+U (U = 2.7 eV on Mo) the crystal has a gap of 1.39 eV. Here it's relaxed and cut without the U, since our slabs can't be started from the orbitals that it fills with one. The slab's d or f electrons may still have settled in other orbitals than the crystal's, which isn't checked directly.", "Another cut of this face gives 1.02 J/m², as the mean of its two sides.", "The remaining notes are on the crystal's structure and ground state.", "The magnetic order is undecided, since the lowest states are too close to rank with confidence.", "A distortion to a lower symmetry strains the crystal by up to 0.4% and shifts atoms by up to 0.04 Å, which is averaged out in the structure that is given.", "The ground state's Fermi level lies about 0.2 eV below a gap of about 1.6 eV, with 2 holes between them for every 36 atoms."]}, "run_times": {"this_property": ["The learned potential PET-OMat, first guess at the structure, which DFT may not use (36 atoms): 9 s on 4 vCPUs (AMD EPYC).", "The learned potential PET-OMat, screening and relaxations of candidate slabs, 4 runs: from 2.6 min (at most 96 atoms, 1 face) to 19 min (at most 200 atoms, 10 faces) on 16 vCPUs, summing to 29 min.", "r²SCAN relaxation in a fixed cell, 4 runs (spin-polarised, cell with vacuum): from 71 min (72 atoms, 20 k-points, 12 steps) to 2.7 h (72 atoms, 25 k-points, 14 steps) on 16 vCPUs, summing to 7.5 h.", "r²SCAN single point (108 atoms, 35 k-points, spin-polarised, cell with vacuum): 7.4 min on 32 vCPUs (Intel Xeon).", "r²SCAN single point, 6 runs (spin-polarised): from 6.4 min (36 atoms, 462 k-points) to 69 min (72 atoms, 49 k-points, cell with vacuum) on 16 vCPUs, summing to 2.8 h.", "r²SCAN single point with band energies (72 atoms, 42 k-points, bands at 14 k-points, spin-polarised, cell with vacuum): 20 min on 16 vCPUs (Intel Xeon).", "Together these used 181 vCPU-hours.", "These runs were for 4 cuts of its faces together."]}}